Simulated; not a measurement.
{"formula": "BaBeSiO4", "space_group": "Cm", "property": "refractive index and optical absorption", "method": {"name": "r²SCAN by independent particles, moved to HSE06's gap, without excitons, local fields, phonons or spin–orbit coupling", "program": "dft", "known_error": "In our tests on 54 crystals with direct gaps over 1.2 eV, it missed the refractive index measured below the gap by 3% on average, while Abbe numbers were about a quarter too high, and absorption near the edge was often only half the measured."}, "notes": ["The onsets share the error of HSE06's gap. In our tests on 19 crystals other than halides to which it gave over 6 eV, HSE06 missed the measured gap, mostly an edge of absorption, by 0.65 eV on average, and was usually too narrow.", "The remaining notes are on the crystal's structure and ground state.", "A real form can lie above another if it is made at high pressure or temperature. DFT can also misrank two forms, as r²SCAN puts rutile above anatase, and hcp Co above bcc.", "The gap in r²SCAN is typically 20 to 30% too narrow, by our tests."], "values": {"refractive_index_at_long_wavelengths": 1.66, "electronic_permittivity": 2.75, "refractive_index_at_589_nm": 1.67, "refractive_index_at_589_nm_by_polarisation": {"at 9° from c": 1.66, "along b": 1.68, "nearly perpendicular to the bc plane": 1.68}, "birefringence_at_long_wavelengths": 0.016, "birefringence_at_589_nm": 0.016, "abbe_number": 68, "onset_of_direct_absorption_at_1_per_μm_eV": 7.3, "onset_above_band_gap_eV": 0.97, "onset_of_direct_absorption_at_10_per_μm_eV": 7.73, "direct_absorption_at_589_nm_per_μm": 0, "efficiency_of_an_ideal_solar_cell_0.5_μm_thick_by_direct_absorption_percent": 0.0}, "structure": {"cell": {"a": 8.804, "b": 5.241, "c": 5.024, "beta": 124.39}, "sites": [["Ba", "2a", 0, 0, 0], ["Be", "2a", 0.2711, 0, 0.7694], ["Si", "2a", 0.5198, 0, 0.5183], ["O", "2a", 0.3432, 0, 0.1457], ["O", "2a", 0.452, 0, 0.7595], ["O", "4b", 0.1458, 0.2491, 0.5878]], "relaxed_in": "r²SCAN", "starting_structure": "a calculated one from the Materials Project"}, "ground_state": {"method": "r²SCAN", "program": "dft", "energy_above_hull_meV_per_atom": 8, "magnetic_order": "none"}, "notes_on_the_results": {"notes": ["Every transition is moved up by 1.11 eV, which makes the least direct gap 6.38 eV, as in HSE06. The band gap in HSE06 is 6.32 eV, and without phonons nothing is absorbed between the two.", "The transition across r²SCAN's least direct gap, at Γ, is forbidden or nearly so: its Kane energy 2|p|²/m is under 0.01 eV. The first transition at that point whose mean Kane energy is 1 eV or more lies 1.22 eV higher.", "Direct absorption that is under 1 per μm, but can still matter in a thick piece, begins at the least direct gap of 6.38 eV.", "Some polarisation reaches 1 per μm at 7.13 eV, and at 7.49 eV all of them do, a spread of 0.35 eV. The first polarisation lies along b and the last at 25° from a, 90° apart.", "Up to 13 eV, the mean ε₂, smoothed, has peaks of 3.3 at 9.4 eV, 3.1 at 10.1 eV and 3.0 at 11.4 eV.", "The remaining notes are on the crystal's structure and ground state.", "The crystal lies 8 meV per atom above another structure of this formula, one from our own calculations in space group P6_3."]}, "run_times": {"this_property": ["HSE06 single point with band energies (7 atoms, 60 k-points, bands at 4 k-points): 23 s on 16 vCPUs (Intel Xeon).", "r²SCAN single point with independent-particle optics, 2 runs (7 atoms, 192 k-points): 16 s (1 k-point for the optics, 19 empty bands) and 6.0 min (27 empty bands) on 4 vCPUs (AMD EPYC).", "Together these used 31 vCPU-minutes."]}}